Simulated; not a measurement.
{"formula": "Sb4O5Cl2", "space_group": "P2_1/c", "property": "dielectric response", "method": {"name": "r²SCAN perturbation theory for the field, and r²SCAN+rVV10 finite displacements for the vibrations, at 0 K", "program": "dft", "known_error": "In our tests against measurements, in r²SCAN, electronic permittivities of main-group and closed-shell compounds were typically 4% too high (65 crystals)."}, "notes": ["The indices and the reflectance, at normal incidence, hold well below the gap and above the vibrations, and the polarisability is by Clausius and Mossotti's relation. A single permittivity is a mean over directions, and the single index and the reflectance follow from the mean electronic permittivity. The principal indices are listed lowest first, and the birefringence is their spread.", "Tensors have x along a and y in the plane of a and b, and a Born tensor is that of the atom at its site's listed position, with a row for each direction of the field. An element's sites are numbered in the structure's order.", "The listed frequencies are harmonic, at Γ and transverse, with each degenerate set given once. Stability away from Γ wasn't calculated.", "The values leave out spin–orbit coupling.", "The remaining notes are on the crystal's structure and ground state.", "The gap in r²SCAN+rVV10 is typically 20 to 30% too narrow, by our tests.", "With spin–orbit coupling a gap in r²SCAN+rVV10 is usually too narrow, so it needn't be nearer the real one than the gap without."], "values": {"static_permittivity": null, "electronic_permittivity": 4.76, "ionic_permittivity": null, "refractive_index": 2.18, "principal_refractive_indices": [2.126, 2.185, 2.231], "birefringence": 0.105, "reflectance_below_the_gap": 0.138, "electronic_polarisability_Å3_per_formula_unit": 28.3, "static_permittivity_tensor": null, "electronic_permittivity_tensor": [[4.63, 0, -0.13], [0, 4.98, 0], [-0.13, 0, 4.67]], "born_charges_e": [{"site": "Sb1", "mean": 4.24, "tensor": [[3.9, 0.06, -0.36], [0.27, 4.36, 0.24], [-0.49, 0.29, 4.46]]}, {"site": "Sb2", "mean": 3.89, "tensor": [[3.97, -0.53, -0.09], [-0.92, 4.04, 0.35], [0.05, 0.06, 3.66]]}, {"site": "O1", "mean": -2.36, "tensor": [[-2.03, -1.12, -0.65], [-1.98, -3.46, -1.29], [-0.8, -0.9, -1.58]]}, {"site": "O2", "mean": -2.54, "tensor": [[-2.44, -0.48, 0.59], [-1.25, -1.92, -0.81], [0.95, -0.9, -3.25]]}, {"site": "O3", "mean": -2.53, "tensor": [[-2.45, 0.83, 0.08], [1.7, -2.54, 0.94], [-0.23, 1.47, -2.59]]}, {"site": "Cl", "mean": -1.88, "tensor": [[-1.97, 0.67, 0.1], [0.46, -2.2, 0.12], [0.13, 0.21, -1.49]]}], "infrared_active_frequencies_cm-1": [11, 25, 43, 45, 73, 87, 92, 99, 109, 114, 115, 128, 132, 147, 167, 172, 174, 196, 235, 252, 279, 300, 323, 349, 374, 471, 494, 513, 591, 610, 698, 843, 850], "permittivity_that_each_adds": null, "other_optical_frequencies_cm-1": [31, 53, 74, 79, 93, 95, 111, 114, 127, 137, 144, 146, 172, 176, 196, 205, 210, 254, 263, 264, 270, 296, 362, 381, 470, 487, 599, 674, 681, 716], "highest_polar_longitudinal_frequency_cm-1": 880}, "structure": {"cell": {"a": 6.246, "b": 5.135, "c": 13.42, "beta": 98.51}, "sites": [["Sb", "4e", 0.1874, 0.223, 0.5536], ["Sb", "4e", 0.2074, 0.6143, 0.8001], ["O", "2a", 0, 0, 0], ["O", "4e", 0.0708, 0.0072, 0.4186], ["O", "4e", 0.0728, 0.1632, 0.2098], ["Cl", "4e", 0.4879, 0.2073, 0.885]], "relaxed_in": "r²SCAN+rVV10", "starting_structure": "a measured one from the Crystallography Open Database"}, "ground_state": {"method": "r²SCAN+rVV10", "program": "dft", "energy_above_hull_meV_per_atom": 0, "magnetic_order": "none"}, "notes_on_the_results": {"notes": ["Light that passes straight through the layers has indices of 2.169 and 2.231, which differ by 0.063.", "The static permittivity is too unsure to count as a result. A polar vibration, at 25 cm⁻¹, is too near zero to tell whether the crystal would distort, since for such a vibration a real frequency under 27 cm⁻¹ can't be told from an imaginary one. As calculated, the static permittivity would be 18.3 along b, and from 21.0 to 46.3 in the plane of a and c, with a mean of 28.6. The lowest vibration that adds 0.1 or more is at 11 cm⁻¹ (kinetic energy 57% O, 24% Cl and 19% Sb). The polar vibrations' mean frequency, weighted by what each adds and taken over inverse squares, is only roughly 36 cm⁻¹.", "The lowest optical vibration's kinetic energy is 57% O, 24% Cl and 19% Sb, and the highest one's 95% O.", "The structure's symmetry forbids piezoelectricity."]}, "run_times": {"this_property": ["r²SCAN+rVV10 finite-difference Γ-point phonons with their ground state (22 atoms, 24 k-points): 4.3 min on 16 vCPUs (Intel Xeon).", "r²SCAN DFPT permittivity and Born charges with their ground state (22 atoms, 24 k-points, further k-points of its own for the field's response): 33 s on 16 vCPUs (AMD EPYC).", "Together these used 78 vCPU-minutes."]}}